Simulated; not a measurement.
{"formula": "LaBiO2Te", "space_group": "I4mm", "property": "Seebeck coefficient against doping and temperature", "of": {"carriers": "electrons"}, "method": {"name": "Boltzmann equation at a constant relaxation time, on r²SCAN's bands with spin–orbit coupling", "program": "The DFT code and BoltzTraP2 26.3.1", "known_error": "In our tests on 18 doped crystals with gaps under 1 eV in r²SCAN, it missed 76 measured coefficients by 24 μV/K in the median, and nine in ten by under 100."}, "notes": ["BoltzTraP2 interpolated the bands from 429 k-points that symmetry leaves distinct, and misses further points near the edges by about 1 meV.", "Each mass is that of one parabolic band with as many electrons and the same conductivity or Seebeck coefficient. Those are of the electrons alone, and count the undoped crystal's own among them.", "The values without an axis are for grains of all orientations side by side.", "While one sign of carrier conducts, the coefficient depends on how the relaxation time changes with energy, and not on its length. The second set of values has scattering in proportion to the density of states, which in doped crystals missed measurements by more, nearly always falling short, and sometimes had the wrong sign.", "Doping only moves the Fermi level in the static crystal's bands, which is crude at 10²¹ per cm³. Phonon drag and polarons are left out, and whether the crystal can be so doped or so heated isn't calculated.", "The remaining notes are on the crystal's structure and ground state.", "Without spin–orbit coupling, the gap in r²SCAN of a compound of Pb, Bi or Po can be far wider than the real one, as it is in PbTe and Bi₂Te₃.", "With spin–orbit coupling a gap in r²SCAN is usually too narrow, so it needn't be nearer the real one than the gap without."], "caution": "Some of these results are doubtful; see the notes after them.", "values": {"net_doping_per_cm3": [1e+18, 1e+19, 1e+20, 1e+21], "seebeck_coefficient_microvolt_per_K": {"300 K": [-338, -159, -95, -36], "600 K": [-489, -304, -175, -70], "900 K": [-212, -388, -237, -98]}, "seebeck_coefficient_with_scattering_by_density_of_states_microvolt_per_K": {"300 K": [-283, -102, 37, -6], "600 K": [-380, -187, -25, -6], "900 K": [-378, -263, -87, -11]}, "seebeck_coefficient_by_axis_microvolt_per_K": {"a": {"300 K": [-337, -157, -85, -34], "600 K": [-478, -294, -162, -68], "900 K": [-159, -373, -226, -97]}, "c": {"300 K": [-347, -176, -158, -41], "600 K": [-565, -380, -238, -76], "900 K": [-564, -463, -281, -99]}}, "conductivity_over_relaxation_time_1e18_per_ohm_m_s": {"300 K": [0.11, 1.1, 6.9, 37], "600 K": [0.079, 0.76, 5.8, 33], "900 K": [0.15, 0.55, 4.6, 30]}, "conductivity_over_relaxation_time_by_axis_1e18_per_ohm_m_s": {"a": {"300 K": [0.15, 1.4, 9.0, 40], "600 K": [0.1, 0.99, 7.2, 36], "900 K": [0.2, 0.68, 5.6, 33]}, "c": {"300 K": [0.029, 0.28, 2.9, 30], "600 K": [0.029, 0.29, 2.9, 26], "900 K": [0.059, 0.28, 2.7, 23]}}, "undoped_seebeck_coefficient_microvolt_per_K": {"600 K": -195, "900 K": -56}, "undoped_seebeck_coefficient_with_scattering_by_density_of_states_microvolt_per_K": {"600 K": -609, "900 K": -388}, "undoped_seebeck_coefficient_by_axis_microvolt_per_K": {"a": {"600 K": -146, "900 K": 5}, "c": {"600 K": -713, "900 K": -562}}, "undoped_conductivity_over_relaxation_time_1e18_per_ohm_m_s": {"600 K": 0.0059, "900 K": 0.13}, "undoped_conductivity_over_relaxation_time_by_axis_1e18_per_ohm_m_s": {"a": {"600 K": 0.0081, "900 K": 0.18}, "c": {"600 K": 0.0015, "900 K": 0.043}}, "undoped_carriers_of_each_sign_per_cm3": {"600 K": 5.1e+16, "900 K": 1.5e+18}, "fermi_level_above_the_conduction_band_bottom_eV": {"300 K": [-0.04, 0.04, 0.17, 0.34], "600 K": [-0.15, -0.03, 0.12, 0.33], "900 K": [-0.26, -0.13, 0.06, 0.31]}, "conductivity_mass_in_electron_masses": {"300 K": [0.26, 0.27, 0.41, 0.77], "600 K": [0.36, 0.37, 0.49, 0.85], "900 K": [0.52, 0.53, 0.61, 0.95]}, "seebeck_mass_in_electron_masses": {"300 K": [0.3, 0.31, 0.73, 1.2], "600 K": [0.49, 0.53, 0.83, 1.2], "900 K": [0.78, 0.8, 0.95, 1.2]}, "highest_power_factor_over_relaxation_time_1e10_W_per_m_K2_s": {"300 K": 10, "600 K": 24, "900 K": 35}, "doping_at_that_power_factor_per_cm3": {"300 K": 3e+20, "600 K": 4e+20, "900 K": 4e+20}, "seebeck_coefficient_at_that_power_factor_microvolt_per_K": {"300 K": -78, "600 K": -123, "900 K": -149}, "with_a_coefficient_of_at_least_100_microvolt_per_K": {"highest_power_factor_over_relaxation_time_1e10_W_per_m_K2_s": {"300 K": 3.3}, "doping_at_that_power_factor_per_cm3": {"300 K": 4e+19}, "seebeck_coefficient_at_that_power_factor_microvolt_per_K": {"300 K": -101}}, "gap_of_these_bands_eV": 0.76}, "structure": {"cell": {"a": 4.068, "c": 12.886}, "sites": [["La", "2a", 0, 0, 0], ["Bi", "2a", 0, 0, 0.3128], ["O", "4b", 0, 0.5, 0.4005], ["Te", "2a", 0, 0, 0.6516]], "relaxed_in": "r²SCAN", "starting_structure": "a calculated one from the Open Quantum Materials Database"}, "ground_state": {"method": "r²SCAN", "program": "dft", "energy_above_hull_meV_per_atom": 51, "magnetic_order": "none"}, "notes_on_the_results": {"notes": ["The undoped crystal's own electrons and holes change the coefficient by 10 μV/K or more up to 10¹⁹ per cm³ at 900 K, and the second set's often at heavier doping and lower temperature too. Those values hang on the gap, and on giving electrons and holes the same relaxation time. r²SCAN usually makes a gap too narrow. HSE06 gives these bands a gap of 1.01 eV.", "The bands have a gap of 0.76 eV, against a gap of 1.15 eV without spin–orbit coupling. r²SCAN puts empty f bands too low and filled ones too high, so these results would be unreliable if the narrow f bands of La lay near a band edge, which this calculation doesn't tell.", "Within 0.3 eV of their bottom, the conduction bands have minima at the zone-boundary point k = (0, 0, 1) (one valley) and at a point near k = (0.24, 0.24, 0) (4 valleys, in one spin–orbit branch, 0.17 eV higher). Here k is in the reciprocal axes of the conventional cell. Valleys with a barrier of under 15 meV between them count as one. Where the coupling parts the spins, a valley that is named for a point may lie beside it.", "The undoped values hang on the gap, and the coefficient above all on the assumption that electrons and holes have the same relaxation time. At 600 K they hold only for a perfect crystal, since a real one's defects can outnumber so few carriers. At 300 K the gap is too wide for the sums to give them.", "The highest power factor is sought among the dopings of 10¹⁷ to 10²¹ per cm³ that give the coefficient the carriers' own sign, and leave the Fermi level within 0.5 eV of the gap. At 300 K its coefficient is under 100 μV/K in size, so the carriers' own conduction of heat would leave a poor thermoelectric."]}, "run_times": {"this_property": ["r²SCAN+SOC single point with band energies, 2 runs (5 atoms, 100 k-points): 16 s (bands at 19 k-points) and 30 s (bands at 48 k-points) on 4 vCPUs (Intel Xeon).", "r²SCAN+SOC single point with band energies, 2 runs (5 atoms, 100 k-points): 20 s (bands at 253 k-points) and 23 s (bands at 145 k-points) on 16 vCPUs (Intel Xeon).", "BoltzTraP2, band interpolation and Boltzmann transport (5 atoms, 6 bands, 429 irreducible k-points): 20 s on 4 vCPUs (AMD EPYC).", "BoltzTraP2, band interpolation and search for valleys (5 atoms, 6 bands, 429 irreducible k-points): 21 s on 4 vCPUs (AMD EPYC).", "Together these used 17 vCPU-minutes."]}}